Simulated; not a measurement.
{"formula": "Fe3Sn2", "space_group": "R-3m", "property": "orbital make-up of the electronic states", "method": {"name": "r²SCAN, with Löwdin's projections of the states", "program": "our DFT code", "known_error": "In our tests on 61 crystals, our DFT code and VASP agreed within 0.05 eV on a centre and 1 point on a share nine times in ten, but another choice of orbitals often changes a share by 10 to 60% of itself, and typically moves a centre by 0.1 eV, or by 0.3 for an early metal's d and 0.7 for a metal's p."}, "notes": ["Our DFT code projects the states on free atoms' orbitals, made orthogonal by Löwdin's method, and our own script averages over energy, so counts and shares are approximate.", "A shell's centre is the mean energy of the middle 80% of its filled states, over all its element's atoms, and its marks are the means around their 10% and 90% points. Its count includes its share of the bonds, so a formally empty shell has one too.", "Energies are from the Fermi level, and states are counted down to −12 eV, or −17 for Sn 5s and Sn 5p. A shell may have gaps between its marks, so its centre is a mean and needn't be a level. Weight in a distant band can pull a mark far out, and the centre too.", "Densities of states are of both spins, and are converged to about 5%, except beside narrow peaks and in dips. Those at the Fermi level are averaged over about 0.1 eV, so beside a steep edge they take in its tail.", "The rest of the states lies in shells that aren't named, such as most elements' outer s, or in no orbital, as between the atoms. Most metals' empty p shells aren't projected on, so their neighbours' counts and shares take in part of that weight.", "These states are calculated without spin–orbit coupling, which would split Sn 5p.", "The remaining notes are on the crystal's structure and ground state.", "r²SCAN puts the magnetic metals Cr, Fe and Co too low in energy beside many of their compounds, so one that has been made can seem unstable, most of all where that element is among its competing phases. r²SCAN puts grey tin, the reference for Sn, about 0.1 eV per atom too far below white tin, the metal (against the real difference in Mehl et al., arXiv:2010.07168). So a metal's formation energy can be about 0.1 eV too high for each Sn atom, as our fit to measured intermetallics also finds, with a wide scatter. That changes its energy above the hull only where elemental Sn is a competing phase.", "r²SCAN can give a metal moments that are too large, or that the real one lacks, and can choose the wrong order."], "caution": "The crystal's structure or ground state is in some doubt; see the notes after the results.", "values": {"filled_shells": {"Fe 3d": {"electrons_per_atom": 6.8, "centre_eV": -2.62, "lower_mark_eV": -4.5, "upper_mark_eV": -0.8}, "Sn 5s": {"electrons_per_atom": 1.5, "centre_eV": -7.86, "lower_mark_eV": -10.3, "upper_mark_eV": -3.0}, "Sn 5p": {"electrons_per_atom": 2.9, "centre_eV": -3.59, "lower_mark_eV": -7.3, "upper_mark_eV": -0.9}}, "states_at_the_fermi_level_per_eV_per_atom": 0.53, "mean_states_per_eV_per_atom_in_ranges_from_the_fermi_level": {"−1.5 to 0 eV": 0.78, "−0.3 to 0 eV": 0.63, "0 to 0.3 eV": 0.53, "0 to 1.5 eV": 0.65}, "shares_at_the_fermi_level_percent": {"Fe 3d": 69, "Sn 5p": 22, "Sn 5s": 4, "the rest": 6}, "states_at_the_fermi_level_per_eV_per_atom_of_its_element": {"Fe 3d": 0.61, "Sn 5s": 0.048, "Sn 5p": 0.29}}, "structure": {"cell": {"a": 5.326, "c": 20.006}, "sites": [["Fe", "18h", 0.1598, 0.8402, 0.4469], ["Sn", "6c", 0, 0, 0.1043], ["Sn", "6c", 0, 0, 0.3303]], "relaxed_in": "r²SCAN", "starting_structure": "a calculated one from the Materials Project"}, "ground_state": {"method": "r²SCAN", "program": "our DFT code", "energy_above_hull_meV_per_atom": 70, "magnetic_order": "ferromagnetic"}, "notes_on_the_results": {"notes": ["Within 1.5 eV of the Fermi level the density of states, per eV and atom and averaged over about 0.1 eV, is highest (1.34) at the upper end of that range. Within 1.5 eV of the Fermi level it is lowest (0.25) at +0.55 eV.", "The remaining notes are on the crystal's structure and ground state.", "Learned potentials relaxed some other structures of this formula and put them higher, and DFT didn't calculate them, so one may still be lower."]}, "run_times": {"this_property": ["Our DFT code, r²SCAN single point with density of states (10 atoms, 8×8×8 k-mesh, 15×15×15 k-mesh for the density of states, spin-polarised): 91 s on 16 vCPUs (Intel Xeon)."]}}